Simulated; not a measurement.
{"series": "Loss of CO from MnCp(CO)2Z (Z neutral) as a neutral molecule, in the gas", "what_changes": "the ligand Z, which stays", "about": "These values are gathered from the members' own records, and the series may have further members that aren't given here. A pair of members is compared in the methods that have both. The methods disagree on it if two put it in opposite orders, each by more than any stated margin, and it's otherwise too close to tell if one is within that margin. Signs are counted likewise. A percentage is null where the mean size is within the margin. Agreement between methods doesn't show that they're right.", "quantities": [{"quantity": "the reaction's enthalpy at 298 K, in kJ/mol", "methods_and_checks": ["Single points, in Gaussian bases, on PBE0-D3(BJ) structures, with shared vibrational and spin–orbit terms. CCSD(T) is in a triple-zeta basis, with MP2's correction to quadruple zeta. A member may never have been made. The check that follows covers only the members that are marked as within it. On 25 measured binding enthalpies of neutral ligands (mostly CO on transition metals, and amines and ethers on group 13), ωB97M-V is off by a mean of 13 kJ/mol (12%), and misses the marks that were set beforehand."], "members": [{"member": "MnCp(C2H4)(CO)2 (Z = C2H4, ethylene)", "note": "It's within the check. ωB97M-V's reaction energy is 41 kJ/mol below CCSD(T)'s 182 (both electronic), so the main value is unsure. Its own record has more doubts.", "ωB97M-V": 129.0, "PBE0-D3(BJ)": 143.7, "r²SCAN-D4": 186.7, "ωB97M(2)": 268.3, "CCSD(T)": 170.4}, {"member": "MnCp(vtms)(CO)2 (Z = vtms, vinyltrimethylsilane)", "note": "It's within the check. Without the double hybrid the functionals' values of the reaction energy still span 58 kJ/mol, and no CCSD(T) decides between them. Its own record has more doubts.", "ωB97M-V": 119.2, "PBE0-D3(BJ)": 132.6, "r²SCAN-D4": 177.2, "ωB97M(2)": 259.5}, {"member": "MnCp(C2Me2)(CO)2 (Z = C2Me2, 2-butyne)", "note": "It's within the check. ωB97M-V's reaction energy is 36 kJ/mol below CCSD(T)'s 151 (both electronic), so the main value is unsure. The methods disagree on the spin of MnCp(C2Me2)(CO): the broken-symmetry singlet (a mixture of spins, with ⟨S²⟩ = 0.20 in ωB97M-V) is lower in r²SCAN-D4 and ωB97M(2). Every value is for the triplet. Its own record has more doubts.", "ωB97M-V": 105.2, "PBE0-D3(BJ)": 117.1, "r²SCAN-D4": 158.6, "ωB97M(2)": 237.4, "CCSD(T)": 141.3}, {"member": "MnCp(CO)2(N2) (Z = N2, dinitrogen)", "note": "It's within the check. ωB97M-V's reaction energy is 43 kJ/mol below CCSD(T)'s 208 (both electronic), so the main value is unsure. Its own record has more doubts.", "ωB97M-V": 154.4, "PBE0-D3(BJ)": 172.4, "r²SCAN-D4": 212.4, "ωB97M(2)": 277.4, "CCSD(T)": 197.7}, {"member": "MnCp(CO)2(CNMe) (Z = CNMe, methyl isocyanide)", "note": "It's within the check. ωB97M-V's reaction energy is 48 kJ/mol below CCSD(T)'s 225 (both electronic), so the main value is unsure. Its own record has more doubts.", "ωB97M-V": 166.8, "PBE0-D3(BJ)": 190.1, "r²SCAN-D4": 230.1, "ωB97M(2)": 301.7, "CCSD(T)": 214.4}, {"member": "MnCp(CO)2(PF3) (Z = PF3, trifluorophosphine)", "note": "It's within the check. ωB97M-V's reaction energy is 51 kJ/mol below CCSD(T)'s 250 (both electronic), so the main value is unsure. The methods disagree on the spin of MnCp(CO)(PF3): the broken-symmetry singlet (a mixture of spins, with ⟨S²⟩ = 0.21 in ωB97M-V) is lower in ωB97M(2). Every value is for the triplet. Its own record has more doubts.", "ωB97M-V": 188.2, "PBE0-D3(BJ)": 211.7, "r²SCAN-D4": 251.0, "ωB97M(2)": 325.8, "CCSD(T)": 239.1}, {"member": "MnCp(CO)2(PH3) (Z = PH3, phosphine)", "note": "It's within the check. ωB97M-V's reaction energy is 48 kJ/mol below CCSD(T)'s 228 (both electronic), so the main value is unsure. Its own record has more doubts.", "ωB97M-V": 168.3, "PBE0-D3(BJ)": 191.9, "r²SCAN-D4": 233.7, "ωB97M(2)": 308.8, "CCSD(T)": 216.7}, {"member": "MnCp(CO)2(PMe3) (Z = PMe3, trimethylphosphine)", "note": "It's within the check. ωB97M-V's reaction energy is 49 kJ/mol below CCSD(T)'s 237 (both electronic), so the main value is unsure. Its own record has more doubts.", "ωB97M-V": 176.7, "PBE0-D3(BJ)": 199.8, "r²SCAN-D4": 243.4, "ωB97M(2)": 321.8, "CCSD(T)": 226.0}, {"member": "MnCp(CO)2(PEt3) (Z = PEt3, triethylphosphine)", "note": "It's within the check. Without the double hybrid the functionals' values of the reaction energy still span 66 kJ/mol, and no CCSD(T) decides between them. Its own record has more doubts.", "ωB97M-V": 175.2, "PBE0-D3(BJ)": 197.2, "r²SCAN-D4": 241.5, "ωB97M(2)": 320.8}, {"member": "MnCp(CO)2(NH3) (Z = NH3, ammine)", "note": "It's within the check. ωB97M-V's reaction energy is 43 kJ/mol below CCSD(T)'s 191 (both electronic), so the main value is unsure. In ωB97M-V the quintet of MnCp(CO)(NH3) is only 11 kJ/mol higher, which is too little to be sure of its spin. CCSD(T) is unsure for MnCp(CO)2(NH3), whose T1 diagnostic is 0.040. Its own record has more doubts.", "ωB97M-V": 137.4, "PBE0-D3(BJ)": 156.2, "r²SCAN-D4": 203.9, "ωB97M(2)": 262.1, "CCSD(T)": 180.0}, {"member": "MnCp(CO)2(NMe3) (Z = NMe3, trimethylamine)", "note": "It's within the check. ωB97M-V's reaction energy is 42 kJ/mol below CCSD(T)'s 190 (both electronic), so the main value is unsure. In ωB97M-V the quintet of MnCp(CO)(NMe3) is only 11 kJ/mol higher, which is too little to be sure of its spin. Its own record has more doubts.", "ωB97M-V": 137.6, "PBE0-D3(BJ)": 153.4, "r²SCAN-D4": 200.9, "ωB97M(2)": 262.8, "CCSD(T)": 179.4}, {"member": "MnCp(CO)2(py) (Z = py, pyridine)", "note": "It's within the check. ωB97M-V's reaction energy is 40 kJ/mol below CCSD(T)'s 194 (both electronic), so the main value is unsure. In ωB97M-V the quintet of MnCp(CO)(py) is only 11 kJ/mol higher, which is too little to be sure of its spin. Its own record has more doubts.", "ωB97M-V": 143.1, "PBE0-D3(BJ)": 153.3, "r²SCAN-D4": 195.5, "ωB97M(2)": 267.3, "CCSD(T)": 183.0}, {"member": "MnCp(CO)2(NCMe) (Z = NCMe, acetonitrile)", "note": "It's within the check. ωB97M-V's reaction energy is 43 kJ/mol below CCSD(T)'s 195 (both electronic), so the main value is unsure. Its own record has more doubts.", "ωB97M-V": 140.9, "PBE0-D3(BJ)": 158.9, "r²SCAN-D4": 201.4, "ωB97M(2)": 266.4, "CCSD(T)": 184.3}, {"member": "MnCp(CO)2(OH2) (Z = OH2, aqua)", "note": "It's within the check. ωB97M-V's reaction energy is 61 kJ/mol below CCSD(T)'s 195 (both electronic), so the main value is unsure. The methods disagree on the spin of MnCp(CO)(OH2): the triplet is lower in r²SCAN-D4 and ωB97M(2). Every value is for the quintet. The methods disagree on the spin of MnCp(CO)(OH2): the broken-symmetry singlet (a mixture of spins, with ⟨S²⟩ = 0.81 in ωB97M-V) is lower in r²SCAN-D4 and ωB97M(2). Every value is for the quintet. CCSD(T) is unsure for MnCp(CO)2(OH2), whose T1 diagnostic is 0.040. CCSD(T) is unsure for MnCp(CO)(OH2), whose T1 diagnostic is 0.045. Its own record has more doubts.", "ωB97M-V": 119.1, "PBE0-D3(BJ)": 128.9, "r²SCAN-D4": 216.4, "ωB97M(2)": 334.9, "CCSD(T)": 180.2}, {"member": "MnCp(CO)2(thf) (Z = thf, tetrahydrofuran)", "note": "It's within the check. ωB97M-V's reaction energy is 64 kJ/mol below CCSD(T)'s 204 (both electronic), so the main value is unsure. The methods disagree on the spin of MnCp(CO)(thf): the triplet is lower in r²SCAN-D4 and ωB97M(2). Every value is for the quintet. The methods disagree on the spin of MnCp(CO)(thf): the broken-symmetry singlet (a mixture of spins, with ⟨S²⟩ = 0.78 in ωB97M-V) is lower in r²SCAN-D4 and ωB97M(2). Every value is for the quintet. The DFT code warned of MnCp(CO)(thf) in CCSD(T) (large singles), so that method's value is less sure. Its own record has more doubts.", "ωB97M-V": 125.6, "PBE0-D3(BJ)": 133.9, "r²SCAN-D4": 224.8, "ωB97M(2)": 346.5, "CCSD(T)": 189.3}, {"member": "MnCp(CO)2(SMe2) (Z = SMe2, dimethyl sulfide)", "note": "It's within the check. ωB97M-V's reaction energy is 46 kJ/mol below CCSD(T)'s 206 (both electronic), so the main value is unsure. Its own record has more doubts.", "ωB97M-V": 149.4, "PBE0-D3(BJ)": 168.8, "r²SCAN-D4": 214.4, "ωB97M(2)": 285.9, "CCSD(T)": 195.7}], "agreement": {"margin": 4.0, "all methods": {"on_each_member's_sign": {"agree": 16, "disagree": 0}, "on_each_pair's_order": {"agree": 78, "disagree": 29, "too_close_to_tell": 13}}, "PBE0-D3(BJ) against ωB97M-V": {"on_each_member's_sign": {"agree": 16, "disagree": 0}, "on_each_pair's_order": {"agree": 108, "disagree": 0, "too_close_to_tell": 12}, "mean_difference": 17.1, "mean_absolute_difference_as_percent_of_the_mean_size": 11.7, "mean_absolute_difference_in_changes_between_members_as_percent_of_their_mean_size": 22.0}, "r²SCAN-D4 against ωB97M-V": {"on_each_member's_sign": {"agree": 16, "disagree": 0}, "on_each_pair's_order": {"agree": 96, "disagree": 13, "too_close_to_tell": 11}, "mean_difference": 66.0, "mean_absolute_difference_as_percent_of_the_mean_size": 45.2, "mean_absolute_difference_in_changes_between_members_as_percent_of_their_mean_size": 45.5}, "ωB97M(2) against ωB97M-V": {"on_each_member's_sign": {"agree": 16, "disagree": 0}, "on_each_pair's_order": {"agree": 81, "disagree": 26, "too_close_to_tell": 13}, "mean_difference": 144.0, "mean_absolute_difference_as_percent_of_the_mean_size": 98.9, "mean_absolute_difference_in_changes_between_members_as_percent_of_their_mean_size": 95.5}, "CCSD(T) against ωB97M-V": {"on_each_member's_sign": {"agree": 14, "disagree": 0}, "on_each_pair's_order": {"agree": 74, "disagree": 5, "too_close_to_tell": 12}, "mean_difference": 46.8, "mean_absolute_difference_as_percent_of_the_mean_size": 32.1, "mean_absolute_difference_in_changes_between_members_as_percent_of_their_mean_size": 31.2}}}, {"quantity": "the length of the bond that breaks, in Å", "methods_and_checks": ["Relaxed in PBE0-D3(BJ), in the DFT code. On 33 measured gas-phase bond lengths, PBE0-D3(BJ) is off by a mean of 0.009 Å (0.5%), and passes the marks that were set beforehand."], "members": [{"member": "MnCp(C2H4)(CO)2 (Z = C2H4, ethylene)", "PBE0-D3(BJ)": 1.763}, {"member": "MnCp(vtms)(CO)2 (Z = vtms, vinyltrimethylsilane)", "PBE0-D3(BJ)": 1.763}, {"member": "MnCp(C2Me2)(CO)2 (Z = C2Me2, 2-butyne)", "PBE0-D3(BJ)": 1.762}, {"member": "MnCp(CO)2(N2) (Z = N2, dinitrogen)", "PBE0-D3(BJ)": 1.779}, {"member": "MnCp(CO)2(CNMe) (Z = CNMe, methyl isocyanide)", "PBE0-D3(BJ)": 1.767}, {"member": "MnCp(CO)2(PF3) (Z = PF3, trifluorophosphine)", "PBE0-D3(BJ)": 1.772}, {"member": "MnCp(CO)2(PH3) (Z = PH3, phosphine)", "PBE0-D3(BJ)": 1.764}, {"member": "MnCp(CO)2(PMe3) (Z = PMe3, trimethylphosphine)", "PBE0-D3(BJ)": 1.755}, {"member": "MnCp(CO)2(PEt3) (Z = PEt3, triethylphosphine)", "PBE0-D3(BJ)": 1.754}, {"member": "MnCp(CO)2(NH3) (Z = NH3, ammine)", "PBE0-D3(BJ)": 1.762}, {"member": "MnCp(CO)2(NMe3) (Z = NMe3, trimethylamine)", "PBE0-D3(BJ)": 1.758}, {"member": "MnCp(CO)2(py) (Z = py, pyridine)", "PBE0-D3(BJ)": 1.762}, {"member": "MnCp(CO)2(NCMe) (Z = NCMe, acetonitrile)", "PBE0-D3(BJ)": 1.768}, {"member": "MnCp(CO)2(OH2) (Z = OH2, aqua)", "PBE0-D3(BJ)": 1.765}, {"member": "MnCp(CO)2(thf) (Z = thf, tetrahydrofuran)", "PBE0-D3(BJ)": 1.763}, {"member": "MnCp(CO)2(SMe2) (Z = SMe2, dimethyl sulfide)", "PBE0-D3(BJ)": 1.762}]}]}